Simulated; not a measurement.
{"reaction": "[InCl3]2 → 2 InCl3", "what": "Splitting the dimer of indium trichloride, in the gas", "about": "Each species is calculated as one uncharged molecule in vacuum, in its lowest form found, whatever its form in a real solid, liquid or vapour. Molecules are chosen to fill series, and some have never been made.", "series": ["Splitting the dimer of MCl3, in the gas", "Splitting the dimer of InCl2Z, in the gas", "Splitting the dimer of InZ3, in the gas"], "method": {"program": "The DFT code, in Gaussian basis sets, with all electrons and scalar relativity (X2C).", "structures": "Shapes, conformers and spins were searched with the learned potential OrbMol-v2. The lowest few of each spin were then relaxed in PBE0-D3(BJ), which also gave the harmonic vibrations. That used x2c-TZVPPall on C and H, and the energies' basis on other atoms.", "energies": "Single points on those structures, each with a search for lower electronic states, in x2c-TZVPPall (quadruple zeta from K on) with added diffuse functions, and with no counterpoise correction. Open shells are unrestricted, and so is a singlet where that lowers it. Each species has the spin that is lowest in ωB97M-V, which is the main method. ωB97M(2) is a double hybrid.", "CCSD(T)": "On restricted Hartree–Fock orbitals, in x2c-TZVPPall, plus MP2's change on going to x2c-QZVPPall with added diffuse functions. Hf to Hg instead have cc-pwCVTZ-PP and cc-pwCVQZ-PP, with core potentials. The valence is correlated, with any shells just under it, and the rest is frozen. It isn't extrapolated to a complete basis.", "thermal_terms": "An ideal gas at 1 bar, of rigid rotors with PBE0-D3(BJ)'s unscaled harmonic vibrations. The entropy of modes under about 100 cm⁻¹ is damped by Grimme's formula. Only one conformer counts, so entropies and free energies of floppy molecules are rough. All the methods share these terms, and the spin–orbit shift.", "charges_and_bond_orders": "Intrinsic charges and spin populations come from the DFT code's own form of intrinsic atomic orbitals, and bond orders are Wiberg–Mayer indices in similar orbitals.", "spin_orbit_coupling": "Its shift is that of self-consistent two-component PBE0, in a triple-zeta basis with spin–orbit core potentials on heavy atoms. A light degenerate radical has its first-order lowering instead, and a free F, Cl or Br atom has its hydride's shift plus that lowering (an atom's from the DFT code's built-in PBE atom)."}, "check_against_measurements": "On 20 measured enthalpies of splitting dimers (halides of Li, Na, K, Al, Ga, In, Sn and Fe, and Al2Me6), ωB97M-V is off by a mean of 5 kJ/mol (3.1%), and passes the marks that were set beforehand. Its changes between like molecules are 14% off, and 28 of the 28 clear ones have the right sign. The other methods' mean errors are PBE0-D3(BJ) 3.7%, r²SCAN-D4 3.7%, ωB97M(2) 2.9%, CCSD(T) 1.5% on 12. CCSD(T)'s leaves out 2 cases with a free Cu atom or opposed spins, withheld by a rule made after this check showed that such values can be far off.", "check_of_the_search": "Of 139 random reactions that were searched again, with 2.5 times the effort and other random starts, 0 of 263 species and 2 of 32 saddles came out over 4 kJ/mol lower. The largest fall in a barrier was 41 kJ/mol (13%). The reaction enthalpies moved by a mean of 0.1 kJ/mol (0.04%). That leaves out 1 whose repeat hadn't ended.", "products_less_reactants": {"enthalpy_at_298_K_kJ_per_mol": {"ωB97M-V": 124.3, "PBE0-D3(BJ)": 121.0, "r²SCAN-D4": 126.0, "ωB97M(2)": 127.3, "CCSD(T)": 124.8}, "agreement": "The 5 values agree on its sign. They span 6 kJ/mol, or 5% of ωB97M-V's.", "its_parts_kJ_per_mol": {"ωB97M-V electronic energy": 129.5, "spin–orbit shift": -0.2, "PBE0-D3(BJ) zero-point energy": -2.7, "heating to 298 K": -2.3}, "PBE0-D3(BJ)_entropy_at_298_K_J_per_mol_K": 167, "ωB97M-V_Gibbs_energy_at_1_bar_kJ_per_mol": {"298 K": 74, "500 K": 38, "700 K": 1}, "D3(BJ)_dispersion's_part_of_PBE0's_value_kJ_per_mol": 18.2}, "ceilings_on_the_rate": {"method": "A rough ceiling, as no path was searched: the equilibrium constant, times the rate at which the two products would rejoin if every collision of hard spheres 5 Å across did so, and at most kT/h. A barrier to rejoining, a change of spin or the need to line up makes the real rate lower, perhaps by powers of ten. It's the forward rate alone, in the high-pressure limit, so a small molecule at a reactor's pressure can be far slower, and a surface far faster. The rates aren't checked against measurements, and an error of 10 kJ/mol changes one 8-fold at 300 °C. The methods share their entropies, whose error can be tenfold too, and isn't in the spread.", "200 °C": {"log10_of_the_rate_per_s": {"ωB97M-V": 4.6, "PBE0-D3(BJ)": 4.9, "r²SCAN-D4": 4.4, "ωB97M(2)": 4.2, "CCSD(T)": 4.5}, "spread_across_methods_in_powers_of_ten": 0.7, "in_ωB97M-V": {"set_by": "the products' parting", "ΔH_kJ_per_mol": 121, "log10_of_the_prefactor_of_exp(−ΔH/RT)_per_s": 18.0}}, "300 °C": {"log10_of_the_rate_per_s": {"ωB97M-V": 7.0, "PBE0-D3(BJ)": 7.3, "r²SCAN-D4": 6.9, "ωB97M(2)": 6.7, "CCSD(T)": 7.0}, "spread_across_methods_in_powers_of_ten": 0.6, "in_ωB97M-V": {"set_by": "the products' parting", "ΔH_kJ_per_mol": 120, "log10_of_the_prefactor_of_exp(−ΔH/RT)_per_s": 17.9}}, "400 °C": {"log10_of_the_rate_per_s": {"ωB97M-V": 8.7, "PBE0-D3(BJ)": 9.0, "r²SCAN-D4": 8.6, "ωB97M(2)": 8.5, "CCSD(T)": 8.7}, "spread_across_methods_in_powers_of_ten": 0.5, "in_ωB97M-V": {"set_by": "the products' parting", "ΔH_kJ_per_mol": 118, "log10_of_the_prefactor_of_exp(−ΔH/RT)_per_s": 17.9}}}, "species": [{"species": "[InCl3]2", "name": "indium trichloride dimer", "formula": "Cl6In2", "spin": "singlet", "starts_relaxed": {"by the learned potential": 40, "by DFT, until clearly higher": 4}, "in_PBE0-D3(BJ)": {"bonds_to_the_centre": [{"ligand": "Cl", "count": 2, "binds": "bridging", "distances_Å": {"In–Cl": [2.503, 2.503]}, "sum_of_those_bonds'_orders": 1.03, "ligand's_intrinsic_charge_e": -0.28}, {"ligand": "Cl", "count": 4, "distances_Å": {"In–Cl": 2.293}, "bond_order": 0.92, "relaxed_force_constant_N_per_m": 233, "ligand's_intrinsic_charge_e": -0.34}], "angles_degrees": {"Cl–In–Cl": [88, 109, 127]}, "distance_between_the_centres_Å": 3.596, "bond_order_between_the_centres": 0.03, "centre's_charge_e": {"intrinsic": 0.96, "Bader": 1.66}, "dipole_moment_D": 0.0, "highest_filled_level_eV": -9.51, "orbital_gap_eV": 6.5, "zero_point_energy_kJ_per_mol": 19.7, "entropy_at_298_K_J_per_mol_K": 506, "strongest_harmonic_infrared_bands_[cm⁻¹,km/mol]": [[112, 9], [255, 123], [267, 47], [356, 59], [407, 119]], "atoms_Å": "In 0.000 0.000 0.000; Cl -0.714 0.956 -2.200; Cl -0.763 1.359 1.683; Cl -0.169 -2.285 -0.098; In 1.633 1.620 -2.765; Cl 2.347 0.662 -0.566; Cl 2.401 0.262 -4.446; Cl 1.795 3.905 -2.666"}}, {"species": "InCl3", "name": "indium trichloride", "formula": "Cl3In", "spin": "singlet", "starts_relaxed": {"by the learned potential": 16, "by DFT, until clearly higher": 3}, "in_PBE0-D3(BJ)": {"bonds_to_the_centre": [{"ligand": "Cl", "count": 3, "distances_Å": {"In–Cl": 2.294}, "bond_order": 0.93, "relaxed_force_constant_N_per_m": 232, "ligand's_intrinsic_charge_e": -0.34}], "angles_degrees": {"Cl–In–Cl": [120]}, "centre's_charge_e": {"intrinsic": 1.03, "Bader": 1.63}, "dipole_moment_D": 0.0, "highest_filled_level_eV": -9.47, "orbital_gap_eV": 6.54, "zero_point_energy_kJ_per_mol": 8.5, "entropy_at_298_K_J_per_mol_K": 336, "strongest_harmonic_infrared_bands_[cm⁻¹,km/mol]": [[100, 13], [396, 140]], "atoms_Å": "In 0.000 0.000 0.000; Cl 0.502 -2.234 0.143; Cl -2.055 0.668 -0.773; Cl 1.552 1.567 0.632"}}], "notes_on_the_results": {"remarks": ["The dimer is bridged by 2 Cl."]}, "run_times": ["search over shapes, conformers and spins, with the learned potential OrbMol-v2, 2 runs (4 to 8 atoms): 11 to 80 s each on 4 vCPUs (AMD EPYC).", "PBE0-D3(BJ) relaxations and vibrations, in the DFT code (8 atoms): 1,100 s on 8 vCPUs (AMD EPYC).", "single points in four functionals, with PBE0's charges and bond orders, in the DFT code (8 atoms): 126 s on 8 vCPUs (AMD EPYC).", "PBE0-D3(BJ) relaxations and vibrations, in the DFT code (4 atoms): 102 s on 4 vCPUs (AMD EPYC).", "single points in four functionals, with PBE0's charges and bond orders, in the DFT code (4 atoms): 27 s on 4 vCPUs (AMD EPYC).", "PBE0 single points without and with spin–orbit coupling, in the DFT code, 2 runs (4 to 8 atoms): 5 to 71 s each on 4 vCPUs (AMD EPYC).", "CCSD(T) in a triple-zeta basis, and MP2 in a quadruple-zeta one, in the DFT code (8 atoms): 221 s on 16 vCPUs (AMD EPYC).", "CCSD(T) in a triple-zeta basis, and MP2 in a quadruple-zeta one, in the DFT code (4 atoms): 11 s on 8 vCPUs (AMD EPYC)."]}